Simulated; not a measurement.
{"material": "amorphous Ge₂₈Se₇₂", "family": "infrared chalcogenide glasses", "design": {"base": "Se", "second": "Ge", "second_percent": 28, "third": null, "third_percent": 0, "fourth": null, "fourth_percent": 0}, "nominal_atomic_percent": {"Ge": 28.0, "Se": 72.0}, "method": "One cell of this glass, which learned potentials quenched from the melt and DFT then relaxed. One cell's values scatter about the glass's. The melts were cooled under a load, which was chosen to bring six trial glasses near their measured densities. So fast a quench leaves more disorder than a real glass has, and the composition may really crystallise or unmix. VASP then calculated the cells in r²SCAN+rVV10 at one k-point, without spin. A cell counts as relaxed if no force is over 0.15 eV/Å. A learned potential proposes how the ions follow a strain or a field, and directions in which it slides are pinned. That can leave one cell's modulus a fifth too high. The moduli are Voigt's averages, an upper bound. Neighbours are counted within 0.4 Å of the sum of their covalent radii but not across four-membered rings, and their means are over the atoms. The mean bond length averages each kind of bond's median. The formation energy is from the elements' crystals and molecules, whose runs had their own cutoff and k-meshes, with no correction. The electrons' responses are plain r²SCAN's. The spectrum is of independent electrons on a finer mesh, with the empty bands raised by HSE06's shift. Tauc's line is fitted where α is 100,000 to 400,000 per cm. The index is at 1550 nm, from that spectrum alone. The index leaves out the defects' absorption, below the Tauc gap or under 0.25 eV in r²SCAN. A nearly gapless cell's index can be a fifth from the others'.", "check_against_measurements": {"summary": "Against measurements on chalcogenide films and glasses, this method's mean error, and its root-mean-square error in a change, were: density 3% low and 4% (32 cases, and 1 with no value); Young's modulus 14% low and 20% (32 cases); index 7% high and 11% (18 cases); dielectric constant κ 4% high and 24% (8 cases, and 2 with no value); Tauc gap 22% low and 29% (27 cases). Over amorphous materials of all sorts, they were 1% high and 2% for 50 bond lengths, and 1% high and 13% for 53 coordination numbers. Between like materials the Tauc gap did no better than predicting no change. There were too few cases to judge dielectric constant κ. No formation energy or thermal conductivity was compared.", "properties": {"density": {"bar": "met", "least_change_taken_as_resolved": "10%"}, "Young's modulus": {"bar": "missed, with an error in a change of 20%, against a bar of 13% and 44% for predicting no change", "least_change_taken_as_resolved": "22%"}, "refractive index": {"bar": "missed, with an error in a change of 11%, against a bar of 3.5% and 22% for predicting no change", "least_change_taken_as_resolved": "13%"}, "mean bond length": {"bar": "missed, with an error in a change of 2.7% among films, against a bar of 2% and 22% for predicting no change", "least_change_taken_as_resolved": "4%"}, "mean coordination number": {"bar": "missed, with an error in a change of 13% (15% among films), against a bar of 10% and 69% for predicting no change", "least_change_taken_as_resolved": "17%"}}, "failed": {"Tauc gap, between like materials": "an error in a change of 29%, against a bar of 9% and 24% for predicting no change"}}, "atoms_in_the_cell": {"Ge": 28, "Se": 72}, "density_g_per_cm3": 4.111, "youngs_modulus_gpa": 14.014, "mean_coordination": 2.56, "mean_bond_length_angstrom": 2.375, "formation_energy_ev_per_atom": -0.18, "static_dielectric_constant": 7.451, "refractive_index": 2.388, "tauc_gap_ev": 1.877, "bulk_modulus_gpa": 11.763, "shear_modulus_gpa": 5.384, "electronic_dielectric_constant": 5.69, "hse06_gap_between_levels_at_gamma_ev": 2.117, "failures": [], "structure_from_the_learned_potential": {"cubic_cell_side_angstrom": 14.532, "positions_angstrom": {"Ge": [[2.758, 2.632, 0.621], [10.192, 3.107, 14.321], [1.84, 7.512, 5.967], [8.057, 8.188, 10.335], [10.433, 9.082, 12.84], [13.949, 11.676, 11.888], [4.915, 5.087, 2.204], [11.745, 5.319, 5.919], [5.765, 10.927, 14.356], [4.656, 9.582, 11.195], [1.766, 14.036, 2.481], [8.426, 2.468, 11.362], [10.691, 14.482, 6.894], [8.612, 14.5, 9.648], [6.739, 13.738, 6.785], [13.882, 8.668, 11.682], [6.504, 3.063, 14.291], [7.504, 11.488, 4.146], [3.625, 1.053, 7.589], [9.187, 10.812, 1.235], [2.745, 3.865, 9.93], [1.981, 7.5, 9.583], [11.657, 3.661, 2.869], [4.642, 6.612, 5.435], [11.088, 11.98, 4.125], [1.676, 13.29, 6.036], [0.015, 11.155, 3.852], [9.509, 6.771, 8.065]], "Se": [[5.938, 11.606, 5.928], [12.524, 1.26, 9.815], [12.455, 10.069, 3.79], [6.636, 5.259, 0.598], [12.133, 1.75, 14.468], [7.879, 5.944, 9.559], [2.68, 5.328, 5.555], [5.045, 8.689, 0.213], [11.855, 1.929, 7.582], [0.181, 10.042, 13.421], [2.1, 2.207, 6.167], [8.485, 2.264, 9.018], [5.393, 0.985, 6.037], [10.54, 4.944, 1.226], [11.848, 1.381, 2.232], [10.438, 11.131, 11.562], [11.929, 7.414, 12.104], [8.297, 8.08, 12.674], [9.384, 11.343, 5.597], [6.605, 13.371, 9.107], [5.164, 7.209, 3.22], [0.661, 7.9, 3.902], [3.785, 5.98, 9.294], [11.44, 5.403, 8.241], [3.182, 13.245, 4.182], [0.444, 11.308, 6.199], [0.904, 13.522, 11.641], [1.461, 1.851, 2.449], [2.793, 4.338, 12.239], [6.272, 5.336, 6.605], [4.333, 2.128, 9.568], [3.883, 8.654, 6.371], [8.362, 1.748, 0.479], [8.823, 6.865, 5.779], [5.261, 3.258, 3.696], [0.376, 7.585, 7.816], [10.204, 12.809, 2.092], [4.954, 11.975, 1.867], [10.453, 13.19, 8.84], [7.966, 11.622, 13.904], [12.191, 13.818, 5.182], [11.867, 12.603, 12.65], [10.118, 3.953, 12.137], [10.896, 9.297, 0.605], [6.325, 3.362, 11.951], [7.801, 9.584, 2.747], [8.592, 0.485, 5.917], [0.498, 14.047, 13.871], [10.563, 3.471, 4.958], [14.004, 4.817, 5.387], [1.555, 2.49, 13.11], [1.651, 9.751, 2.884], [6.351, 9.596, 9.538], [11.013, 7.377, 5.019], [8.702, 0.191, 11.991], [2.892, 13.381, 8.065], [0.665, 3.427, 8.827], [4.822, 7.676, 12.615], [13.46, 3.275, 10.468], [2.787, 4.955, 1.156], [14.107, 13.144, 2.664], [13.632, 4.967, 3.073], [0.734, 6.764, 11.44], [13.675, 10.314, 9.961], [6.823, 13.206, 2.57], [7.118, 4.241, 4.681], [9.887, 8.919, 9.004], [2.538, 13.231, 0.379], [2.682, 9.756, 9.889], [0.299, 0.697, 6.039], [4.605, 11.639, 12.409], [4.86, 1.521, 0.526]]}}, "structure_relaxed_by_dft": {"cubic_cell_side_angstrom": 14.609, "positions_angstrom": {"Ge": [[2.745, 2.636, 0.62], [10.202, 3.023, 14.455], [1.769, 7.578, 6.02], [8.077, 8.16, 10.405], [10.454, 9.172, 12.92], [13.947, 11.834, 11.973], [4.967, 5.068, 2.227], [11.845, 5.242, 5.998], [5.839, 10.968, 14.375], [4.671, 9.6, 11.215], [1.758, 14.063, 2.425], [8.47, 2.396, 11.478], [10.772, 14.552, 6.9], [8.79, 14.524, 9.726], [6.834, 13.891, 6.851], [13.938, 8.814, 11.774], [6.503, 3.028, 14.387], [7.509, 11.629, 4.141], [3.622, 1.088, 7.606], [9.221, 10.882, 1.291], [2.734, 4.01, 9.981], [1.985, 7.618, 9.657], [11.72, 3.589, 2.94], [4.594, 6.761, 5.419], [11.114, 12.06, 4.17], [1.73, 13.34, 5.979], [14.59, 11.17, 3.863], [9.618, 6.752, 8.16]], "Se": [[5.907, 11.839, 5.899], [12.981, 1.11, 9.594], [12.462, 10.134, 3.874], [6.62, 5.257, 0.54], [12.106, 1.616, 14.608], [8.012, 5.882, 9.673], [2.689, 5.403, 5.677], [4.994, 8.776, 0.158], [11.983, 1.906, 7.527], [0.114, 10.222, 13.525], [2.224, 2.08, 5.963], [8.621, 2.215, 9.124], [5.675, 1.303, 6.46], [10.578, 4.855, 1.294], [11.923, 1.3, 2.318], [10.506, 11.188, 11.588], [12.003, 7.522, 12.234], [8.304, 8.173, 12.753], [9.372, 11.417, 5.612], [6.851, 13.299, 9.135], [5.112, 7.243, 3.171], [0.494, 7.871, 3.996], [3.829, 6.118, 9.394], [11.507, 5.328, 8.329], [3.236, 13.354, 4.123], [0.496, 11.353, 6.195], [0.827, 13.684, 11.689], [1.286, 1.779, 2.305], [2.784, 4.444, 12.301], [6.269, 5.592, 6.641], [4.024, 2.038, 9.754], [3.773, 8.83, 6.259], [8.34, 1.684, 0.496], [8.953, 6.917, 5.86], [5.38, 3.324, 3.796], [0.357, 7.729, 7.902], [10.222, 12.89, 2.136], [4.978, 12.008, 1.802], [10.63, 13.243, 8.847], [8.046, 11.703, 14.013], [12.268, 13.871, 5.209], [11.835, 12.698, 12.749], [10.137, 3.904, 12.281], [10.922, 9.375, 0.614], [6.318, 3.197, 12.031], [7.802, 9.669, 2.787], [8.693, 0.435, 5.842], [0.538, 14.264, 13.924], [10.578, 3.451, 5.012], [14.097, 4.708, 5.442], [1.625, 2.516, 13.127], [1.519, 9.652, 2.89], [6.261, 9.359, 9.479], [11.18, 7.329, 5.127], [8.807, 0.117, 12.084], [3.065, 13.418, 7.951], [0.646, 4.014, 8.838], [4.843, 7.721, 12.662], [13.656, 3.181, 10.377], [2.803, 4.934, 1.232], [14.191, 13.117, 2.596], [13.681, 4.923, 3.136], [0.722, 6.919, 11.528], [13.695, 10.453, 10.049], [6.793, 13.303, 2.508], [7.186, 4.467, 4.77], [9.913, 8.923, 9.1], [2.565, 13.317, 0.312], [2.679, 9.874, 9.96], [0.365, 0.673, 6.072], [4.818, 11.688, 12.349], [4.858, 1.541, 0.662]]}}, "run_times": ["melt and quench on a learned NEP in LAMMPS, and an anneal on PET-MAD-S 1.6, 6 runs (100 atoms): 864 to 1,158 s each on 4 vCPUs (AMD EPYC).", "r²SCAN+rVV10 relaxation in VASP, 6 runs (100 atoms): 615 to 1,550 s each on 16 vCPUs (AMD EPYC).", "r²SCAN response to a field in VASP, 4 runs (100 atoms): 1,996 to 2,780 s each on 16 vCPUs (AMD EPYC).", "r²SCAN+rVV10 force constants in VASP, 4 runs (100 atoms): 404 to 730 s each on 16 vCPUs (AMD EPYC, Intel Xeon).", "r²SCAN+rVV10 elastic constants in VASP, 6 runs (100 atoms): 612 to 1,128 s each on 16 vCPUs (AMD EPYC, Intel Xeon).", "HSE06 levels in VASP, 4 runs (100 atoms): 145 to 221 s each on 16 vCPUs (AMD EPYC, Intel Xeon).", "r²SCAN optical spectrum in VASP, 4 runs (100 atoms): 392 to 854 s each on 16 vCPUs (AMD EPYC, Intel Xeon)."]}